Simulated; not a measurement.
{"formula": "Cu5Mn2(PO4)4(OH)2", "space_group": "P-1", "property": "relaxed structure and formation energy", "method": {"name": "r²SCAN+U (U = 1.7 eV on Mn)", "program": "dft", "known_error": "On oxides and halides with a U in our tests, it missed measured formation enthalpies by 0.03 eV per atom and volumes by 1% on average. Its competing phases and elements may have used any of our builds. Put on one zero, their energies agreed within 0.13 meV per atom in nine of ten, but about one magnetic run in fifty ended in another state."}, "notes": ["The hull is built from a list of measured and predicted phases of these elements, in the same method. Most of those were relaxed by a learned potential and then loosely by DFT, which in a few left the potential's cell as it was.", "The energies of the metals with a U, and of O₂, F₂ and Cl₂, each have a shift that is fitted to measured formation enthalpies.", "A label such as Cu1 counts that element's sites, in the structure's order.", "Our list of phases has no other structure of this formula, so none was compared.", "r²SCAN binds monovalent Cu in oxides too weakly against divalent Cu and the metal, by about 0.1 eV for each Cu atom in our test against measurement. So it makes Cu₂O unstable against CuO and Cu, though the real one is stable.", "Its gap is called direct or indirect in the zone of the magnetic cell, which is twice as large as the crystal's primitive cell and folds its bands.", "r²SCAN+U can choose the wrong magnetic order, or give one to a crystal that really has none."], "caution": "Some of these results are doubtful; see the notes after them.", "structure": {"cell": {"a": 5.372, "b": 7.555, "c": 8.82, "alpha": 108.29, "beta": 95.74, "gamma": 101.56}, "sites": [["Cu", "1a", 0, 0, 0], ["Cu", "2i", 0.2421, 0.4735, 0.3886], ["Cu", "2i", 0.269, 0.1052, 0.4974], ["Mn", "2i", 0.4511, 0.7118, 0.0234], ["H", "2i", 0.3448, 0.4366, 0.662], ["P", "2i", 0.0027, 0.7139, 0.2004], ["P", "2i", 0.3371, 0.8417, 0.7341], ["O", "2i", 0.003, 0.1313, 0.6368], ["O", "2i", 0.0931, 0.6912, 0.6324], ["O", "2i", 0.1153, 0.809, 0.0808], ["O", "2i", 0.181, 0.5864, 0.2222], ["O", "2i", 0.2774, 0.4042, 0.8721], ["O", "2i", 0.2732, 0.0018, 0.8748], ["O", "2i", 0.3947, 0.3792, 0.5577], ["O", "2i", 0.4742, 0.2529, 0.1962], ["O", "2i", 0.4685, 0.9499, 0.6299]], "relaxed_in": "r²SCAN+U (U = 1.7 eV on Mn)", "before_relaxation": {"source": "a measured one from the Crystallography Open Database", "space_group": "P-1", "cell": {"a": 5.334, "b": 7.556, "c": 8.883, "alpha": 108.62, "beta": 95.8, "gamma": 101.33}, "sites": [["Cu", "1a", 0, 0, 0], ["Cu", "2i", 0.2464, 0.4703, 0.3845], ["Cu", "2i", 0.2725, 0.1044, 0.5034], ["Mn", "2i", 0.4513, 0.7101, 0.0183], ["H", "2i", 0.34, 0.443, 0.649], ["P", "2i", 0.0021, 0.704, 0.1979], ["P", "2i", 0.3422, 0.8432, 0.7348], ["O", "2i", 0.0071, 0.1294, 0.6418], ["O", "2i", 0.0991, 0.6893, 0.6388], ["O", "2i", 0.1152, 0.8081, 0.0788], ["O", "2i", 0.1807, 0.5878, 0.2232], ["O", "2i", 0.2779, 0.404, 0.8758], ["O", "2i", 0.2789, 0.0021, 0.8764], ["O", "2i", 0.3877, 0.3791, 0.5557], ["O", "2i", 0.4601, 0.2478, 0.1982], ["O", "2i", 0.4656, 0.9484, 0.6271]]}}, "values": {"formation_energy_eV_per_atom": -1.836, "energy_above_hull_meV_per_atom": 2, "band_gap_eV": 1.37, "gap_is_direct": false, "least_direct_gap_eV": 1.39, "density_g_per_cm3": 4.26, "volume_Å3_per_atom": 10.57, "magnetic_order": "antiferromagnetic", "kind_of_order_is_decided_in_this_method": true, "net_moment_μB_per_formula_unit": 0.0, "dimensions_of_bonding": 3, "is_polar": false, "nearest_neighbours_Å": {"H–O": 0.98, "P–O": 1.53, "Cu–O": 1.92, "Mn–O": 2.1}, "neighbours": {"Cu1": "4 O (2 at 1.92 and 2 at 1.97 Å) [CuO₄ square]", "Cu2": "6 O (4 at 1.93 to 2.02 and 2 at 2.57 to 2.59 Å) [CuO₆ octahedron, uneven bonds, angles 76 to 104°]", "Cu3": "5 O at 1.92 to 2.24 Å", "Mn": "6 O (5 at 2.10 to 2.23 and 1 at 2.66 Å) [1 more O at 3.13 Å]", "H": "1 O at 0.98 Å, facing 1 O at 2.00 Å (O–H···O 146°)", "P1 and P2": "4 O at 1.53 to 1.56 Å", "O1": "1 P at 1.55 Å and 2 Cu at 1.98 and 2.00 Å", "O2": "1 P at 1.53 Å and 2 Cu at 1.93 and 2.57 Å", "O3 and O6": "1 P at 1.56 Å, 1 Cu at 1.92 to 1.97 Å and 1 Mn at 2.13 to 2.22 Å", "O4": "1 P at 1.53 Å, 1 Cu at 1.95 Å (P–O–Cu 132°) and 1 Mn at 2.66 Å", "O5": "1 P at 1.54 Å and 2 Mn at 2.12 and 2.23 Å", "O7": "1 H at 0.98 Å and 3 Cu (1 at 1.92, 1 at 1.97 and 1 at 2.02 Å)", "O8": "1 P at 1.54 Å, 1 Mn at 2.10 Å (P–O–Mn 113°) and 1 Cu at 2.59 Å", "O9": "1 P at 1.54 Å and 2 Cu at 1.92 and 2.24 Å"}, "shortest_distances_of_other_pairs_Å": {"Cu–Cu": 3.02, "Mn–Mn": 3.25, "Cu–Mn": 3.36}, "lowest_mixture_of_other_formulas": [{"formula": "Cu9O2(PO4)4(OH)2", "space_group": "P-1", "share_of_atoms": 0.506, "formation_energy_eV_per_atom": -1.56, "structure_is_from": "the Materials Project"}, {"formula": "CuMn2(PO4)2", "space_group": "P-1", "share_of_atoms": 0.376, "formation_energy_eV_per_atom": -2.227, "structure_is_from": "OQMD"}, {"formula": "Mn(H2PO4)2·2H2O", "space_group": "P2_1/c", "share_of_atoms": 0.093, "formation_energy_eV_per_atom": -1.692, "structure_is_from": "the Materials Project"}, {"formula": "CuMnP2O7", "space_group": "P2_1/c", "share_of_atoms": 0.025, "formation_energy_eV_per_atom": -2.191, "structure_is_by_analogy": true}], "energy_above_that_mixture_meV_per_atom": 2}, "measured": ["Measured at an unlisted temperature: a = 5.334 Å, b = 7.556 Å, c = 8.883 Å, α = 108.62°, β = 95.80° and γ = 101.33° (Kristallografiya 38, 58, 1993; COD 1536766). The relaxed volume is 0.1% larger. In the measured cell, the relaxed fractional coordinates put every atom but H within 0.09 Å of its measured place, and every H within 0.15 Å. A measured place of H is often rough, above all where it was found with X-rays, which hardly see H and put it too near the atom that it is bonded to.", "Measured: volume 10.56 Å³/atom (diffraction)."], "notes_on_the_results": {"notes": ["DFT reaches this structure both by itself and after a learned potential has taken the relaxation's first steps. No distortion of lower symmetry was looked for, except any that an order of spins or orbitals brings, so the crystal may be unstable against one.", "Through its 4 O, Cu1 shares corners with 4 Mn and 4 P. Through its 6 O, Cu2 shares edges with 2 Cu, and corners with 2 Cu (Cu–O–Cu 111 to 127°), 2 Mn and 4 P. Through its 5 O, Cu3 shares edges with 2 Cu, and corners with 2 Cu (Cu–O–Cu 111 to 127°) and 4 P. Through its 6 O, Mn shares edges with 1 Mn and 1 P, and corners with 4 Cu and 4 P. Through its 4 O, P1 shares an edge with 1 Mn, and corners with 4 Cu and 2 Mn. Through its 4 O, P2 shares corners with 6 Cu and 2 Mn.", "The formation energy is relative to fcc Cu, Mn's fitted energy, H₂ molecules, black P (measured enthalpies usually start from red P or else from white P, which lies higher) and O₂'s fitted energy.", "The relaxed crystal is itself among the listed phases, one from the Materials Project, and the Materials Project or the COD lists a sample in its space group.", "In its magnetic order, a distortion shifts atoms by up to 0.02 Å, which is averaged out in the structure that is given.", "Occupations of the d shells' natural orbitals, out of 1 for each spin, with U = 1.7 eV on Mn: Mn, majority 1.00 × 3, 0.99 × 2 and minority 0.08, 0.07, 0.04, 0.02 × 2.", "The crystal has moments on Cu, which has no U, and in our tests on such compounds the gap in r²SCAN+U was typically a third of HSE06's."]}, "run_times": {"relaxation_and_ground_state": ["The learned potential PET-OMat, first guess at the structure, which DFT may not use (31 atoms): 18 s on 4 vCPUs (AMD EPYC).", "r²SCAN+U single point, 44 runs (spin-polarised): from 17 s (31 atoms, 36 k-points) to 4.2 min (62 atoms, 75 k-points) on 16 vCPUs, summing to 35 min.", "r²SCAN+U relaxation, 3 runs (spin-polarised): from 43 s (31 atoms, 36 k-points, 6 steps) to 1.7 min (62 atoms, 18 k-points, 6 steps) on 16 vCPUs (AMD EPYC), summing to 4.0 min.", "r²SCAN+U single point, 4 runs (62 atoms, 36 k-points, spin-polarised, light settings): 22 to 27 s each on 16 vCPUs (AMD EPYC), summing to 1.7 min.", "r²SCAN+U single point with band energies, 3 runs (62 atoms, 75 k-points, spin-polarised): from 4.0 min (bands at 15 k-points) to 6.9 min (bands at 77 k-points) on 16 vCPUs (AMD EPYC), summing to 15 min.", "Together these used 15 vCPU-hours."]}}